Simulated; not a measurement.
{"formula": "ScIn2F6", "space_group": "P-1", "property": "electric field gradients and quadrupole couplings", "method": {"name": "r²SCAN", "program": "dft", "known_error": "In our tests on 74 crystals, 83 quadrupole couplings of various elements lay typically 10% from the measured ones, and within 25% four times in five, though small ones can be far off."}, "notes": ["The gradients are for atoms at rest. Vzz is the tensor's principal value of largest size. A coupling is the size of eQVzz/h, for the isotope's tabulated quadrupole moment Q (Stone, IAEA, INDC(NDS)-0833, 2021). A site's number counts its element's sites in the structure's order.", "Spin–orbit coupling is left out, which can move the gradients at and beside In. In our tests it moved some heavy elements' by next to nothing, and Bi's in Bi₂Se₃ by over half."], "caution": "Some of these results are doubtful; see the notes after them.", "values": {"sites": {"Sc": {"Vzz_1e21_V_per_m2": 2.56, "asymmetry": 0.64, "isotope": "45Sc", "quadrupole_coupling_size_MHz": 13.6, "highest_NQR_line_MHz": 2.79}, "In": {"Vzz_1e21_V_per_m2": -13.9, "asymmetry": 0.53, "Vzz_axis": "towards a neighbouring F", "isotope": "115In", "quadrupole_coupling_size_MHz": 259, "highest_NQR_line_MHz": 42.2}, "F1": {"Vzz_1e21_V_per_m2": 8.94, "asymmetry": 0.16}, "F2": {"Vzz_1e21_V_per_m2": 5.66, "asymmetry": 0.47}, "F3": {"Vzz_1e21_V_per_m2": -5.66, "asymmetry": 0.64}}}, "structure": {"cell": {"a": 4.938, "b": 5.501, "c": 5.555, "alpha": 83.46, "beta": 77.93, "gamma": 71.95}, "sites": [["Sc", "1a", 0, 0, 0], ["In", "2i", 0.3278, 0.369, 0.3968], ["F", "2i", 0.2391, 0.1515, 0.1526], ["F", "2i", 0.2441, 0.6501, 0.0762], ["F", "2i", 0.271, 0.9822, 0.6639]], "relaxed_in": "r²SCAN", "starting_structure": "a calculated one from the Alexandria database"}, "ground_state": {"method": "r²SCAN", "program": "dft", "energy_above_hull_meV_per_atom": 57, "magnetic_order": "none"}, "notes_on_the_results": {"notes": ["By Löwdin's projections, In's p orbital along the axis of Vzz holds 0.44 electrons, and the two across it 0.33 each on average. These counts move charge from anions to cations, so they compare only between sites with like neighbours, and to about 0.03 electron. In our tests an imbalance of under 0.2 electron followed the gradient poorly.", "At Sc, F1, F2 and F3, a coarser mesh of k-points may change the gradient by up to a quarter, or by 0.04 × 10²¹ V/m² where it is small.", "The remaining notes are on the crystal's structure and ground state.", "The crystal's relaxation moved far from the starting structure.", "In our runs, under 1% of the halogen-rich crystals that began from a measured structure were metals without moments. So the real crystal may distort, split its valences or take moments, and have a gap, though HSE06 seldom opened one in such a metal's own structure."]}, "run_times": {"this_property": ["r²SCAN single point with electric field gradients, 2 runs (9 atoms): 19 s (1,404 k-points) and 36 s (3,094 k-points) on 16 vCPUs.", "r²SCAN single point (9 atoms, 640 k-points): 16 s on 16 vCPUs (AMD EPYC).", "Together these used 19 vCPU-minutes."]}}